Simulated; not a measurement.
{"formula": "Ca(PF6)F", "space_group": "P-1", "property": "refractive index and optical absorption", "method": {"name": "r²SCAN by independent particles, moved to HSE06's gap, without excitons, local fields, phonons or spin–orbit coupling", "program": "dft", "known_error": "In our tests on 54 crystals with direct gaps over 1.2 eV, it missed the refractive index measured below the gap by 3% on average, while Abbe numbers were about a quarter too high, and absorption near the edge was often only half the measured."}, "notes": ["The onsets rest on HSE06's gap, which is too narrow in such halides, and leave out excitons, which lower a real edge and so take back part of that error. In our tests on five, that gap lay from 1.5 eV under the measured edge of absorption to 0.3 above it.", "The remaining notes are on the crystal's structure and ground state.", "The gap of a halide in r²SCAN is typically 25 to 35% too narrow, by our tests."], "structure": {"cell": {"a": 4.449, "b": 7.227, "c": 6.987, "alpha": 75.19, "beta": 85.89, "gamma": 77.79}, "sites": [["Ca", "2i", 0.2188, 0.161, 0.3294], ["P", "2i", 0.3238, 0.3138, 0.8095], ["F", "2i", 0.0755, 0.1964, 0.9332], ["F", "2i", 0.0863, 0.5197, 0.8053], ["F", "2i", 0.1819, 0.3076, 0.6035], ["F", "2i", 0.267, 0.9003, 0.5957], ["F", "2i", 0.4296, 0.5692, 0.3066], ["F", "2i", 0.4404, 0.8918, 0.1903], ["F", "2i", 0.458, 0.3138, 0.0201]], "relaxed_in": "r²SCAN", "starting_structure": "a guess, made by putting other elements into another crystal's structure, and relaxing or resizing it with learned potentials"}, "values": {"refractive_index_at_long_wavelengths": 1.42, "electronic_permittivity": 2.01, "refractive_index_at_589_nm": 1.42, "refractive_index_at_589_nm_by_polarisation": {"at 31° from b": 1.41, "nearly perpendicular to the bc plane": 1.42, "at 46° from c": 1.43}, "birefringence_at_long_wavelengths": 0.016, "birefringence_at_589_nm": 0.017, "abbe_number": 130, "onset_of_direct_absorption_at_1_per_μm_eV": 10.02, "onset_above_band_gap_eV": 0.25, "onset_of_direct_absorption_at_10_per_μm_eV": 10.9, "direct_absorption_at_589_nm_per_μm": 0, "efficiency_of_an_ideal_solar_cell_0.5_μm_thick_by_direct_absorption_percent": 0.0}, "ground_state": {"method": "r²SCAN", "program": "dft", "energy_above_hull_meV_per_atom": 0, "magnetic_order": "none"}, "notes_on_the_results": {"notes": ["Every transition is moved up by 1.42 eV, which makes the least direct gap 9.77 eV, as in HSE06. That is also its band gap.", "The transition across r²SCAN's least direct gap, at Γ, is forbidden or nearly so: its Kane energy 2|p|²/m is under 0.01 eV. The first transition at that point whose mean Kane energy is 1 eV or more lies 0.99 eV higher.", "Some polarisation reaches 1 per μm at 9.96 eV, and at 10.12 eV all of them do, a spread of 0.16 eV. The first polarisation lies at 30° from a and the last at 12° from a, 42° apart.", "Up to 17 eV, the mean ε₂, smoothed, has peaks of 2.1 at 12.7 eV and 1.1 at 15.4 eV."]}, "run_times": {"this_property": ["HSE06 single point with band energies (18 atoms, 32 k-points, bands at 4 k-points): 17 s on 16 vCPUs (AMD EPYC).", "r²SCAN single point with independent-particle optics, 2 runs (18 atoms, 96 k-points): 9 s (1 k-point for the optics, 50 empty bands) and 1.9 min (69 empty bands) on 16 vCPUs (AMD EPYC).", "Together these used 37 vCPU-minutes."]}}